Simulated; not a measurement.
{"formula": "Mn2Co2RhIrAl2", "space_group": "P-4m2", "property": "Mössbauer parameters", "of": {"nucleus": "193Ir"}, "method": {"name": "r²SCAN", "program": "dft", "known_error": "These runs use the DFT code's usual PAW data, as the ground state did."}, "notes": ["The hyperfine field rests on the calculated magnetic order, leaves out its orbital and dipolar parts, which can be as large, and isn't given as a value. It has hardly been tested at this nucleus, and may be several times off.", "Spin–orbit coupling is left out, which can move the gradients at and beside Ir. In our tests it moved some heavy elements' by next to nothing, and Bi's in Bi₂Se₃ by over half.", "The gradients are those of the magnetic state, whose order, uneven filling of the orbitals or slight distortion can give a site a gradient or an asymmetry that the structure's symmetry forbids.", "The remaining notes are on the crystal's structure and ground state.", "r²SCAN puts the magnetic metals Cr, Fe and Co too low in energy beside many of their compounds, so one that has been made can seem unstable, most of all where that element is among its competing phases.", "r²SCAN can give a metal moments that are too large, or that the real one lacks, and can choose the wrong order."], "structure": {"cell": {"a": 4.152, "c": 5.868}, "sites": [["Mn", "2g", 0, 0.5, 0.2502], ["Co", "1a", 0, 0, 0], ["Co", "1c", 0.5, 0.5, 0.5], ["Rh", "1b", 0.5, 0.5, 0], ["Ir", "1d", 0, 0, 0.5], ["Al", "2g", 0, 0.5, 0.7524]], "relaxed_in": "r²SCAN", "starting_structure": "a calculated one from the Open Quantum Materials Database"}, "values": {"sites": {"Ir": {"isomer_shift_mm_per_s": 0.54, "quadrupole_splitting_mm_per_s": 0.11, "Vzz_1e21_V_per_m2": 0.72, "asymmetry": 0, "Vzz_axis": "along c", "contact_hyperfine_field_T": null}}}, "ground_state": {"method": "r²SCAN", "program": "dft", "energy_above_hull_meV_per_atom": 74, "magnetic_order": "ferromagnetic"}, "notes_on_the_results": {"notes": ["The parameters are for atoms at rest. Velocities are for the γ ray of 73 keV. The splitting has the sign of eQVzz, for the ground level's tabulated quadrupole moment Q of +751 mb (Stone, IAEA, INDC(NDS)-0833, 2021).", "At Ir the calculation gives a contact hyperfine field of −148.7 T, counted as positive along the crystal's net spin moment.", "By Löwdin's projections in the DFT code, Ir's d orbitals hold 8.17 electrons, and dxy + dx²−y² − (dxz + dyz)/2 − dz² is +0.02, with z along the axis of Vzz. These counts move charge from anions to cations, so they compare only between sites with like neighbours, and to about 0.03 electron. A positive imbalance makes Vzz more positive, but uneven p orbitals, which aren't counted, often outweigh it.", "The isomer shift is against Ir metal, from the density at the nucleus by a straight line that is fitted to the measured shifts of 7 sites. So few sites make the known error itself unsure, and five of them are complex ions, which we calculated in salts of our own choice."]}, "run_times": {"this_property": ["r²SCAN single point with electric field gradients (8 atoms, 3,920 k-points, spin-polarised): 59 s on 16 vCPUs (Intel Xeon).", "r²SCAN single point with electric field gradients on a coarser k-mesh as a check (8 atoms, 1,792 k-points, spin-polarised): 89 s on 4 vCPUs (Intel Xeon).", "r²SCAN single point (8 atoms, 864 k-points, spin-polarised): 3.6 min on 4 vCPUs (Intel Xeon).", "Together these used 36 vCPU-minutes."]}}